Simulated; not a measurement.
{"formula": "RbAgMg2F6", "space_group": "P4/mmm", "property": "electric field gradients and quadrupole couplings", "method": {"name": "r²SCAN", "program": "dft", "known_error": "In our tests on 74 crystals, 83 quadrupole couplings of various elements lay typically 10% from the measured ones, and within 25% four times in five, though small ones can be far off."}, "notes": ["The gradients are for atoms at rest. Vzz is the tensor's principal value of largest size. A coupling is the size of eQVzz/h, for the isotope's tabulated quadrupole moment Q (Stone, IAEA, INDC(NDS)-0833, 2021). A site's number counts its element's sites in the structure's order.", "The remaining notes are on the crystal's structure and ground state.", "r²SCAN puts Cu's and Ag's filled d levels too high, so such a compound's gap is typically 1 to 2 eV too narrow, and can close."], "values": {"sites": {"Rb": {"Vzz_1e21_V_per_m2": 0.052, "asymmetry": 0.0, "isotope": "87Rb", "quadrupole_coupling_size_MHz": 0.167, "highest_NQR_line_MHz": 0.084}, "Ag": {"Vzz_1e21_V_per_m2": 0.065, "asymmetry": 0.0}, "Mg": {"Vzz_1e21_V_per_m2": -0.079, "asymmetry": 0.0, "Vzz_axis": "along c (towards a neighbouring F)", "isotope": "25Mg", "quadrupole_coupling_size_MHz": 0.382, "highest_NQR_line_MHz": 0.115}, "F1": {"Vzz_1e21_V_per_m2": 5.39, "asymmetry": 0.0}, "F2": {"Vzz_1e21_V_per_m2": 2.68, "asymmetry": 0.0}, "F3": {"Vzz_1e21_V_per_m2": 3.76, "asymmetry": 0.03}}}, "structure": {"cell": {"a": 3.987, "c": 7.964}, "sites": [["Rb", "1a", 0, 0, 0], ["Ag", "1b", 0, 0, 0.5], ["Mg", "2h", 0.5, 0.5, 0.2565], ["F", "1c", 0.5, 0.5, 0], ["F", "1d", 0.5, 0.5, 0.5], ["F", "4i", 0, 0.5, 0.2597]], "relaxed_in": "r²SCAN", "starting_structure": "a calculated one, made by putting other elements into a structure from the Materials Project or the Crystallography Open Database and relaxing it with the learned potential PET-OMat"}, "ground_state": {"method": "r²SCAN", "program": "dft", "energy_above_hull_meV_per_atom": 11, "magnetic_order": "none"}, "run_times": {"this_property": ["r²SCAN single point with electric field gradients (10 atoms, 294 k-points): 14 s on 4 vCPUs (Intel Xeon)."]}}